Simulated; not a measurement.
{"formula": "Bi5Al3Br12", "space_group": "R-3c", "property": "electric field gradients and quadrupole couplings", "method": {"name": "r²SCAN+rVV10", "program": "dft", "known_error": "In our tests on 74 crystals, 83 quadrupole couplings of various elements lay typically 10% from the measured ones, and within 25% four times in five, though small ones can be far off."}, "notes": ["The gradients are for atoms at rest. Vzz is the tensor's principal value of largest size. A coupling is the size of eQVzz/h, for the isotope's tabulated quadrupole moment Q (Stone, IAEA, INDC(NDS)-0833, 2021, and for Bi arXiv:2503.19488). A site's number counts its element's sites in the structure's order. The gradients are calculated with harder PAW data than usual, which can change the gradients at elements other than Bi by about a tenth.", "Spin–orbit coupling is left out, which can move the gradients at and beside Bi. In our tests it moved some heavy elements' by next to nothing, and Bi's in Bi₂Se₃ by over half.", "The remaining notes are on the crystal's structure and ground state.", "Without spin–orbit coupling, the gap in r²SCAN+rVV10 of a compound of Pb, Bi or Po can be far wider than the real one, as it is in PbTe and Bi₂Te₃.", "With spin–orbit coupling a gap in r²SCAN+rVV10 is usually too narrow, so it needn't be nearer the real one than the gap without."], "caution": "The crystal's structure or ground state is in some doubt; see the notes after the results.", "structure": {"cell": {"a": 12.253, "c": 30.923}, "sites": [["Bi", "12c", 0, 0, 0.173], ["Bi", "18e", 0.1536, 0, 0.25], ["Al", "18e", 0.5204, 0, 0.25], ["Br", "36f", 0.0097, 0.4178, 0.189], ["Br", "36f", 0.0541, 0.2153, 0.4066]], "relaxed_in": "r²SCAN+rVV10", "starting_structure": "a calculated one from the Materials Project"}, "values": {"sites": {"Bi1": {"Vzz_1e21_V_per_m2": -23.4, "asymmetry": 0.0, "Vzz_axis": "along c", "isotope": "209Bi", "quadrupole_coupling_size_MHz": 239, "highest_NQR_line_MHz": 39.8}, "Bi2": {"Vzz_1e21_V_per_m2": -51.1, "asymmetry": 0.32, "Vzz_axis": "along c", "isotope": "209Bi", "quadrupole_coupling_size_MHz": 521, "highest_NQR_line_MHz": 86.2}, "Al": {"Vzz_1e21_V_per_m2": 0.88, "asymmetry": 0.5, "isotope": "27Al", "quadrupole_coupling_size_MHz": 3.12, "highest_NQR_line_MHz": 0.897}, "Br1": {"Vzz_1e21_V_per_m2": 27.1, "asymmetry": 0.1, "isotope": "79Br", "quadrupole_coupling_size_MHz": 203, "highest_NQR_line_MHz": 101}, "Br2": {"Vzz_1e21_V_per_m2": 23.7, "asymmetry": 0.5, "isotope": "79Br", "quadrupole_coupling_size_MHz": 177, "highest_NQR_line_MHz": 92.1}}}, "ground_state": {"method": "r²SCAN+rVV10", "program": "dft", "energy_above_hull_meV_per_atom": 14, "magnetic_order": "none"}, "notes_on_the_results": {"notes": ["By Löwdin's projections, Bi1's p orbital along the axis of Vzz holds 0.89 electrons, and the two across it 0.84 each on average; Bi2's p orbital along the axis of Vzz holds 1.01 electrons, and the two across it 0.87 each on average. These counts move charge from anions to cations, so they compare only between sites with like neighbours, and to about 0.03 electron. In our tests an imbalance of under 0.2 electron followed the gradient poorly.", "The remaining notes are on the crystal's structure and ground state.", "The ground state's band edges weren't searched for again with spin–orbit coupling, so its gap with that may be too wide."]}, "run_times": {"this_property": ["r²SCAN+rVV10 single point with electric field gradients (40 atoms, 3×3×3 k-mesh, 800 eV cutoff): 1.8 min on 16 vCPUs (AMD EPYC).", "r²SCAN+rVV10 single point (40 atoms, 3×3×3 k-mesh): 36 s on 16 vCPUs (AMD EPYC).", "Together these used 38 vCPU-minutes."]}}